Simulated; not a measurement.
{"formula": "NbPdZn2", "space_group": "P4/mmm", "property": "orbital make-up of the electronic states", "method": {"name": "r²SCAN, with Löwdin's projections of the states", "program": "our DFT code", "known_error": "In our tests on 61 crystals, our DFT code and VASP agreed within 0.05 eV on a centre and 1 point on a share nine times in ten, but another choice of orbitals often changes a share by 10 to 60% of itself, and typically moves a centre by 0.1 eV, or by 0.3 for an early metal's d and 0.7 for a metal's p."}, "notes": ["Our DFT code projects the states on free atoms' orbitals, made orthogonal by Löwdin's method, and our own script averages over energy, so counts and shares are approximate.", "A shell's centre is the mean energy of the middle 80% of its filled states, over all its element's atoms, and its marks are the means around their 10% and 90% points. Its count includes its share of the bonds, so a formally empty shell has one too.", "In our tests against measurement (in arXiv:1505.05245 and arXiv:2007.11150), r²SCAN put the d states of Zn and Cd 1.6 to 3.2 eV too high.", "Energies are from the Fermi level, and states are counted down to −12 eV, or −17 for Nb 4d and Zn 3d. A shell may have gaps between its marks, so its centre is a mean and needn't be a level. Weight in a distant band can pull a mark far out, and the centre too.", "Densities of states are of both spins, and are converged to about 5%, except beside narrow peaks and in dips. Those at the Fermi level are averaged over about 0.1 eV, so beside a steep edge they take in its tail.", "The rest of the states lies in shells that aren't named, such as most elements' outer s, or in no orbital, as between the atoms. Most metals' empty p shells aren't projected on, so their neighbours' counts and shares take in part of that weight."], "structure": {"cell": {"a": 2.913, "c": 7.033}, "sites": [["Nb", "1a", 0, 0, 0], ["Pd", "1b", 0, 0, 0.5], ["Zn", "2h", 0.5, 0.5, 0.2701]], "relaxed_in": "r²SCAN", "starting_structure": "a calculated one from the Alexandria database"}, "values": {"filled_shells": {"Nb 4d": {"electrons_per_atom": 4.8, "centre_eV": -1.89, "lower_mark_eV": -5.1, "upper_mark_eV": -0.4}, "Pd 4d": {"electrons_per_atom": 9.5, "centre_eV": -3.19, "lower_mark_eV": -5.5, "upper_mark_eV": -1.8}, "Zn 3d": {"electrons_per_atom": 9.9, "centre_eV": -7.28, "lower_mark_eV": -7.6, "upper_mark_eV": -6.7}}, "states_at_the_fermi_level_per_eV_per_atom": 0.39, "mean_states_per_eV_per_atom_in_ranges_from_the_fermi_level": {"−1.5 to 0 eV": 0.62, "−0.3 to 0 eV": 0.4, "0 to 0.3 eV": 0.4, "0 to 1.5 eV": 0.39}, "shares_at_the_fermi_level_percent": {"Nb 4d": 56, "Pd 4d": 13, "Zn 3d": 2, "the rest": 29}, "states_at_the_fermi_level_per_eV_per_atom_of_its_element": {"Nb 4d": 0.88, "Pd 4d": 0.2, "Zn 3d": 0.014}}, "ground_state": {"method": "r²SCAN", "program": "our DFT code", "energy_above_hull_meV_per_atom": 84, "magnetic_order": "none"}, "notes_on_the_results": {"notes": ["Within 1.5 eV of the Fermi level the density of states, per eV and atom and averaged over about 0.1 eV, is highest (0.91) at −0.85 eV. It stays above half of that from −1.38 to −0.23 eV. Within 1.5 eV of the Fermi level it is lowest (0.28) at +1.45 eV."]}, "run_times": {"this_property": ["Our DFT code, r²SCAN single point with density of states (4 atoms, 720 k-points, 4,840-point k-mesh for the density of states): 25 s on 4 vCPUs (Intel Xeon)."]}}